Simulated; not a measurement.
{"formula": "HfMn6Ge6", "space_group": "P6/mmm", "property": "phonon-limited electrical resistivity", "method": {"name": "Harmonic phonons and their coupling to each spin's electrons by linear response in PBEsol, without spin–orbit coupling, and then the Boltzmann equation with the spins held in the ground state's order, whose result our own script scales to the converged plasma energies", "program": "dft", "known_error": "It leaves out magnons and disorder of the spins, and in our tests it gave 0.24 to 0.79 times the measured resistivities of seven magnets that are ordered at 300 K, and Fe's current a polarisation of 21%, against 77% measured in a film (arXiv:2412.20531)."}, "notes": ["The mesh of phonons stands for a supercell 15 Å wide.", "The resistivity that is given without an axis is the inverse of the conductivity's mean over directions, any mean free path is a mean too, and each plasma energy a root mean square.", "Magnons and disorder of the spins are left out. They add to the resistivity and mix the two spins' currents, the more so the nearer the ordering temperature is, which isn't calculated here.", "A magnet's phonons are interpolated plainly, with no correction from the mesh for the Fermi surface, which can put λ a fifth or more off.", "These numbers are for spins that are held in order, which can itself make directions differ. If the real crystal orders only below 300 K, or not at all, then at 300 K its current isn't polarised, and any disordered moments may scatter more than the phonons do.", "It's in PBEsol since we don't run r²SCAN's linear response on magnets.", "The remaining notes are on the crystal's structure and ground state.", "r²SCAN can give a metal moments that are too large, or that the real one lacks, and can choose the wrong order."], "caution": "Some of these results are doubtful; see the notes after them.", "structure": {"cell": {"a": 5.092, "c": 8.13}, "sites": [["Hf", "1a", 0, 0, 0], ["Mn", "6i", 0.5, 0, 0.2492], ["Ge", "2c", "1/3", "2/3", 0], ["Ge", "2d", "1/3", "2/3", 0.5], ["Ge", "2e", 0, 0, 0.3387]], "relaxed_in": "r²SCAN", "starting_structure": "a calculated one from the Materials Project"}, "values": {"resistivity_300K_microohm_cm": 77, "resistivity_by_axis_300K_microohm_cm": {"a": 76, "c": 80}, "current_weighted_mean_free_path_300K_nm": 4.8, "size_of_the_currents_spin_polarisation_percent": 0, "carriers_by_spin": {"each": {"plasma_energy_eV": 1.3, "states_at_fermi_level_per_eV_per_atom": 0.17, "electron_phonon_coupling_lambda": 0.24, "transport_electron_phonon_coupling": 0.24}}}, "ground_state": {"method": "r²SCAN", "program": "dft", "energy_above_hull_meV_per_atom": 6, "magnetic_order": "antiferromagnetic"}, "notes_on_the_results": {"notes": ["The values aren't for the structure given, but for the one to which it relaxes again in PBEsol, where its volume is 3.9% smaller. The moments within its atoms' spheres are 22% below the ground state's.", "The two spins conduct alike along every direction, so the current isn't polarised.", "Any mean free path isn't scaled to the converged plasma energies, and its convergence wasn't checked. With an eighth of the points on the mesh for the Fermi surface, the resistivity differs by up to 15%. For any spin that carries much of the current, the full mesh's density of states is within 3% of the converged one. The phonons' own mesh wasn't refined. The phonons were calculated directly at none of the wavevectors that would double the magnetic cell, so an instability there could be missed."]}, "run_times": {"this_property": ["PBEsol single point (26 atoms, 50 k-points, spin-polarised): 16 s on 4 vCPUs (AMD EPYC).", "PBEsol single point (26 atoms, 400 k-points, spin-polarised): 36 s on 16 vCPUs (AMD EPYC).", "PBEsol relaxation (26 atoms, 192 k-points, spin-polarised, 6 steps): 44 s on 16 vCPUs (AMD EPYC).", "PBEsol DFPT electron–phonon coupling with its ground state and Boltzmann resistivity (26 atoms, 72 k-points, 9-point q-mesh, 1,944-point fine k- and q-mesh, spin-polarised): 5.4 h on 60 vCPUs (AMD EPYC).", "Together these used 325 vCPU-hours."]}}